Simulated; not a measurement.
{"formula": "CaY2O4", "space_group": "Fd-3m", "property": "electric field gradients and quadrupole couplings", "method": {"name": "r²SCAN", "program": "dft", "known_error": "In our tests on 74 crystals, 83 quadrupole couplings of various elements lay typically 10% from the measured ones, and within 25% four times in five, though small ones can be far off."}, "notes": ["The gradients are for atoms at rest. Vzz is the tensor's principal value of largest size. A coupling is the size of eQVzz/h, for the isotope's tabulated quadrupole moment Q (Stone, IAEA, INDC(NDS)-0833, 2021).", "The remaining notes are on the crystal's structure and ground state.", "The gap in r²SCAN is typically 20 to 30% too narrow, by our tests."], "structure": {"origin_choice": 2, "cell": {"a": 9.6}, "sites": [["Ca", "8a", 0.125, 0.125, 0.125], ["Y", "16d", 0.5, 0.5, 0.5], ["O", "32e", 0.263, 0.263, 0.263]], "relaxed_in": "r²SCAN", "starting_structure": "a calculated one from the Materials Project"}, "values": {"sites": {"Ca": {"Vzz_1e21_V_per_m2": 0.0}, "Y": {"Vzz_1e21_V_per_m2": -6.06, "asymmetry": 0.0}, "O": {"Vzz_1e21_V_per_m2": -0.29, "asymmetry": 0.0, "Vzz_axis": "along ⟨111⟩ (towards a neighbouring Ca)", "isotope": "17O", "quadrupole_coupling_size_MHz": 0.177, "highest_NQR_line_MHz": 0.053}}}, "ground_state": {"method": "r²SCAN", "program": "dft", "energy_above_hull_meV_per_atom": 57, "magnetic_order": "none"}, "notes_on_the_results": {"notes": ["Among the atoms of O, Vzz lies along 4 different directions.", "By Löwdin's projections, O's p orbital along the axis of Vzz holds 1.68 electrons, and the two across it 1.68 each on average. These counts move charge from anions to cations, so they compare only between sites with like neighbours, and to about 0.03 electron. In our tests an imbalance of under 0.2 electron followed the gradient poorly."]}, "run_times": {"this_property": ["r²SCAN single point with electric field gradients (14 atoms, 6×6×6 k-mesh): 7 s on 4 vCPUs (AMD EPYC).", "r²SCAN single point (14 atoms, 6×6×6 k-mesh): 8 s on 4 vCPUs (AMD EPYC).", "Together these used 60 vCPU-seconds."]}}